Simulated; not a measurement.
{"formula": "Ba2ZrVO6", "space_group": "I4/mmm", "property": "phonon spectrum", "method": {"name": "harmonic phonons by finite displacements in r²SCAN+U", "program": "The DFT code for the forces and phonopy 4.13 for the interpolation, with our own scripts for the force constants and sums", "known_error": "In our tests of r²SCAN on magnetic insulators, mostly with a U, the highest optical frequency at Γ, without any longitudinal shift, was typically 1% from the measured one and at worst 35% (17 crystals), and the entropy, which lacks the spins' part, up to 22% too low (4)."}, "notes": ["The force constants are from frozen waves at 5 distinct wavevectors, on a superlattice that is at least 11 Å across.", "Its magnetic state has less symmetry than its space group, as has any distortion that comes with it, which can split modes, and where it makes two kinds of one named point, the softer is listed.", "The LO–TO splitting is from Born charges and ε∞ found by perturbation theory with PBEsol+U, on the crystal as relaxed in PBEsol+U, with a U of 2.4 eV on V, so the longitudinal modes and the highest frequency are less sure than the rest.", "The sums over the modes are given whether or not the crystal survives to each temperature, and leave out anharmonicity, thermal expansion and the spins' part.", "An instability between the calculated wavevectors could be missed, as could a weak one to a uniform strain.", "The Debye temperature is that of a Debye spectrum with the same mean frequency, and can lie far from the usual one, which rests on the sound waves.", "The dispersion's lines are in the reciprocal axes of the conventional cell, and run from Γ up to the wave that doubles the primitive cell. A point with * is interpolated, which is least sure for the lowest branches, and can make a real mode imaginary. At ζ = 0 the longitudinal modes have their shift for that direction. The moments make some equivalent directions unlike. Each line is only one of those, and its indices don't say which.", "Wavevectors q are in the reciprocal axes of the conventional cell.", "The remaining notes are on the crystal's structure and ground state.", "r²SCAN+U can choose the wrong magnetic order, or give one to a crystal that really has none.", "A U can give moments to a compound with one d electron that really has none, as it does the metal SrVO₃, and VO₂, whose ions really pair."], "caution": "The crystal's structure or ground state is in some doubt; see the notes after the results.", "structure": {"cell": {"a": 5.806, "c": 8.027}, "sites": [["Ba", "4d", 0, 0.5, 0.25], ["Zr", "2a", 0, 0, 0], ["V", "2b", 0, 0, 0.5], ["O", "4e", 0, 0, 0.2663], ["O", "8h", 0.2547, 0.2547, 0]], "relaxed_in": "r²SCAN+U (U = 1 eV on V)", "starting_structure": "a calculated one from the Alexandria database"}, "values": {"has_imaginary_modes": false, "highest_frequency_cm-1": 777, "optical_frequencies_at_gamma_cm-1": [121, 123, 123, 124, 145, 145, 146, 152, 152, 156, 190, 190, 262, 292, 292, 330, 330, 386, 391, 391, 393, 460, 483, 483, 485, 498, 775], "frequencies_at_zone_boundary_cm-1": {"q = (1/2, 0, 1/2)": [92, 94, 100, 103, 104, 106, 187, 190, 201, 202, 212, 226, 229, 246, 259, 275, 305, 327, 344, 346, 353, 373, 424, 459, 463, 471, 494, 500, 733, 734], "q = (0, 0, 1)": [95, 99, 99, 101, 101, 114, 141, 141, 147, 183, 249, 249, 264, 287, 287, 295, 295, 301, 330, 331, 360, 360, 409, 441, 466, 466, 514, 517, 706, 731], "q = (1/2, 1/2, 0)": [96, 96, 100, 102, 102, 117, 146, 158, 159, 169, 183, 203, 236, 257, 263, 287, 298, 304, 319, 322, 393, 402, 423, 430, 459, 469, 478, 499, 671, 753]}, "dispersion_cm-1": {"(ζ, 0, 0)": {"ζ = 0": [0, 0, 0, 121, 123, 123, 124, 145, 145, 146, 152, 156, 157, 190, 262, 276, 292, 322, 330, 386, 391, 391, 393, 444, 460, 483, 485, 498, 637, 775], "ζ = 1/2*": [75, 77, 102, 110, 113, 119, 127, 186, 195, 200, 201, 207, 216, 246, 250, 280, 293, 323, 327, 345, 371, 372, 433, 449, 450, 471, 481, 489, 674, 747], "ζ = 1": [95, 99, 99, 101, 101, 114, 141, 141, 147, 183, 249, 249, 264, 287, 287, 295, 295, 301, 330, 331, 360, 360, 409, 441, 466, 466, 514, 517, 706, 731]}, "(ζ, ζ, 0)": {"ζ = 0": [0, 0, 0, 121, 123, 123, 124, 145, 145, 146, 152, 156, 157, 190, 262, 276, 292, 322, 330, 386, 391, 391, 393, 444, 460, 483, 485, 498, 637, 775], "ζ = 1/4*": [63, 72, 108, 112, 113, 115, 134, 155, 158, 167, 175, 188, 198, 219, 249, 280, 293, 299, 323, 349, 394, 410, 417, 429, 474, 476, 476, 480, 662, 764], "ζ = 1/2": [96, 97, 100, 102, 102, 117, 146, 158, 159, 169, 183, 203, 236, 257, 263, 287, 298, 304, 319, 325, 393, 402, 423, 429, 459, 469, 478, 499, 671, 753]}, "(0, 0, ζ)": {"ζ = 0": [0, 0, 0, 123, 123, 124, 145, 145, 146, 152, 152, 156, 190, 190, 262, 291, 292, 330, 330, 354, 391, 391, 393, 437, 460, 483, 483, 498, 697, 775], "ζ = 1/2*": [81, 81, 110, 111, 111, 118, 162, 162, 169, 202, 202, 204, 244, 244, 276, 282, 301, 302, 329, 329, 387, 388, 416, 445, 473, 486, 486, 525, 727, 767], "ζ = 1": [95, 99, 99, 101, 101, 114, 141, 141, 147, 183, 249, 249, 264, 287, 287, 295, 295, 301, 330, 331, 360, 360, 409, 441, 466, 466, 514, 517, 706, 731]}}, "density_of_states": {"bin_width_cm-1": 40, "percent_of_modes": [0, 2, 18, 3, 11, 10, 7, 9, 7, 6, 5, 8, 7, 0, 0, 0, 1, 2, 3, 1]}, "mean_frequency_cm-1": 301, "mean_frequency_by_element_cm-1": {"Ba": 112, "Zr": 223, "V": 295, "O": 377}, "debye_temperature_of_the_mean_frequency_K": 577, "widest_gap_cm-1": 111, "branch_groups": [{"branches": 28, "range_cm-1": [0, 526], "kinetic_energy_percent": {"O": 57, "Ba": 21, "Zr": 11, "V": 11}}, {"branches": 2, "range_cm-1": [637, 777], "kinetic_energy_percent": {"O": 95}}], "zero_point_energy_meV_per_atom": 55.9, "vibrational_free_energy_meV_per_atom": {"50 K": 56, "100 K": 54, "200 K": 43, "298 K": 24, "600 K": -73, "1000 K": -259}, "vibrational_entropy_J_per_K_mol_atoms": {"50 K": 1.4, "100 K": 5.8, "200 K": 15.0, "298 K": 22.5, "600 K": 38.1, "1000 K": 50.4}, "isochoric_heat_capacity_J_per_K_mol_atoms": {"50 K": 3.5, "100 K": 9.5, "200 K": 17.1, "298 K": 20.5, "600 K": 23.6, "1000 K": 24.4}, "isochoric_specific_heat_at_298_K_J_per_g_K": 0.399, "mean_on_site_force_constant_N_per_m": {"Ba": 119, "Zr": 327, "V": 306, "O": 158}, "rms_displacement_along_one_axis_at_298_K_Å": {"Ba": 0.073, "Zr": 0.057, "V": 0.06, "O": 0.08}, "rms_displacement_along_one_axis_at_0_K_Å": {"Ba": 0.034, "Zr": 0.032, "V": 0.037, "O": 0.058}, "rms_displacement_by_axis_at_298_K_Å": {"Ba": {"c": 0.074, "perpendicular to c": 0.072}, "Zr": {"c": 0.062, "perpendicular to c": 0.055}, "V": {"c": 0.058, "perpendicular to c": 0.06}, "O": {"c": 0.08, "perpendicular to c": 0.08}}}, "ground_state": {"method": "r²SCAN+U", "program": "dft", "energy_above_hull_meV_per_atom": 38, "magnetic_order": "antiferromagnetic"}, "notes_on_the_results": {"notes": ["The optical frequencies at Γ are without the shift of the longitudinal modes, which takes none above the highest.", "The zone's boundary is listed only where a wave doubles the cell. The softest mode there has 85% of its kinetic energy on Ba and 12% on Zr, and moves the atoms mostly perpendicular to c. Ba moves furthest.", "The forces are those of its calculated antiferromagnetic order at 0 K.", "The remaining notes are on the crystal's structure and ground state.", "The lowest calculated mixture of competing phases rests on the fitted energy of V, with which that metal's compounds are usually off by 0.1 eV for each of its atoms, and seldom by over 0.3. Alloys and other metal-rich compounds of V are left out in r²SCAN+U, and one of them might lower the mixture."]}, "run_times": {"this_property": ["r²SCAN+U single point, 46 runs (spin-polarised): from 56 s (20 atoms, 256 k-points) to 6.8 min (40 atoms, 128 k-points) on 16 vCPUs, summing to 2.7 h.", "PBEsol+U single point, 4 runs (20 atoms, 32 k-points, spin-polarised): from 8 s to 13 s on 4 vCPUs (AMD EPYC), summing to 42 s.", "PBEsol+U single point (20 atoms, 256 k-points, spin-polarised): 26 s on 16 vCPUs (Intel Xeon).", "PBEsol+U search for the lowest filling of the orbitals, 2 runs (20 atoms, 8 k-points, spin-polarised, light settings): 4 to 26 s each on 4 vCPUs (AMD EPYC).", "PBEsol+U relaxation, 2 runs (20 atoms, spin-polarised): 14 s (150 k-points, 2 steps) and 19 s (72 k-points, 8 steps) on 16 vCPUs (Intel Xeon).", "PBEsol+U single point with band energies, 3 runs (20 atoms, 150 k-points, spin-polarised): from 9 s (bands at 7 k-points) to 29 s (bands at 110 k-points) on 16 vCPUs, summing to 55 s.", "PBEsol+U DFPT permittivity and Born charges with their ground state (20 atoms, 150 k-points, further k-points of its own for the field's response, spin-polarised): 2.2 min on 16 vCPUs (AMD EPYC).", "phonopy, phonon spectrum and thermal properties from given force constants (10 atoms): 3 s on 4 vCPUs (AMD EPYC).", "phonopy, phonon density of states from given force constants (10 atoms): 2 s on 4 vCPUs (AMD EPYC).", "phonopy, phonon dispersion from given force constants (10 atoms): 1 s on 4 vCPUs (AMD EPYC).", "Together these used 45 vCPU-hours."]}}